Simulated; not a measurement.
{"title": "A matched pair for the selective deposition of SiO₂: Si(NCO)₄, with no inhibitor, on Mo(110) and on SiO₂", "precursor": "Si(NCO)₄ [tetrakis(isocyanato)silane]", "series": ["Selective deposition: Si(NCO)₄ [tetrakis(isocyanato)silane], with no inhibitor, on two surfaces. The first is each member in turn, and the second is amorphous SiO₂ with 4.1 OH per nm²", "Selective deposition: each precursor, with no inhibitor, on two surfaces. The first is bare Mo(110), and the second is amorphous SiO₂ with 4.1 OH per nm²"], "method": "Plane-wave PAW DFT, on periodic slabs. Learned potentials quenched any glass and proposed the poses and paths, and r²SCAN+rVV10 refined the lowest, so it gives the structures, bond lengths and charges. The other functionals' energies are single points on those structures, with hybrids only where the slab has a gap. A lower pose or path may exist, and only a few sorts of first reaction were searched.", "known_errors": "Such calculations failed our test of whether they predict a measured selectivity. A kinetic rule, which we fixed beforehand, turned their energies into a call of growth on one surface, on the other, or with no selectivity. It was right for 22 of 50 published cases (44%), where always saying “no selectivity” is right for 25. Of the 25 selective cases it got 6 and had 3 backwards, and it called 9 of the other 25 selective. Where all the functionals agreed it was right for 19 of 38. On 24 further cases it got 11, as does that same guess. This tests the slabs, the energies and that rule together, and says nothing of any one energy's accuracy. The simpler comparisons of rates that are given here weren't tested themselves, and neither they nor the methods' agreement should be read as a forecast of whether or where a film grows. Each surface is one small, ideal patch, which is taken to stay as it is. A rate is that of the most reactive site that was found, however scarce, so a face with few such sites can seem as reactive as one with many. Steps, grain boundaries, dirt, later reactions, the precursor's decomposition in the gas and the growth of nuclei are left out, so a ratio of first steps' rates isn't a film's selectivity. This method's transition states missed our check against measurements: r²SCAN+rVV10 put 18 of 19, mostly of small molecules on silicon and metals, lower against the gas than experiments do, and was off by 0.38 eV on average (76% of their mean size, or 3.7 decades in a rate at 250 °C), and rev-vdW-DF2 by 0.30 eV (59%). A second check judged r²SCAN+rVV10's mean errors by pass marks that we fixed beforehand. Its measurements are mostly of small molecules, and its desorptions mostly of weakly bound ones, near 200 K. The 55 free-energy barriers to desorption from metals were 22% off, mostly too high, which passes, but is no better than guessing one value for all (rev-vdW-DF2 was 30% off, mostly too low, and misses). Without Au and Ag r²SCAN+rVV10's error is 32%, which would miss. The 31 on bare oxides and graphite were 18% off, which passes (rev-vdW-DF2 was 29% off, and misses). The 20 prefactors of desorption were 1.5 decades off, mostly too high, which only just passes, but is no better than guessing one value for all. The 16 free-energy barriers to a first reaction on metals were 26% off, mostly too low, which misses (rev-vdW-DF2 was 26% off, mostly too low, and misses). The 14 free-energy barriers to a layer's decomposition on metals were 51% off, mostly too high, which misses, and is no better than guessing one value for all (rev-vdW-DF2 was 50% off, and misses). The worst was four times too high, in a perfect layer that left its fragments no free site, and 3 more layers gave no value. The 10 chances that a precursor reacts at a collision were 4.2 decades off, too high in 8, which misses, and is no better than guessing one value for all (rev-vdW-DF2 was 4.0 decades off, too high in 8, and misses). About half of those references are our estimates from the dose that saturates a face, whereas the calculation is for its best site. The 12 chances that H₂ or CH₄ reacts at a collision with a metal were 1.6 decades off, too high in 12, which passes (rev-vdW-DF2 was 1.0 decades off, too high in 10, and passes). The 43 full layers' densities were 27% off, which misses. On metals the outcome was right for 42 of 43 molecules that react on heating, and 18 of 27 that leave whole, which misses. Another 5 of its slowest cases hadn't ended. No rate was checked for a precursor of Mo, Ru or Hf, on a native oxide, or for any precursor on a layer. The SiO₂ slab isn't in its lowest form. The values here count from the slab as it was prepared, unless they say otherwise.", "definitions": "Energies are electronic ones, in eV, with no zero-point term. A binding energy, a top and a reaction energy count from the surface and the molecule apart, and are negative where they lie lower. A reaction's top is its highest saddle, or what stands in for one, and its products may lie higher still. Its barrier is that top above the whole molecule's bound state, as it's given. No barrier was searched between that state and the gas or a path's start, so the desorption barrier is taken as the binding's size. A reaction's values are those of the site where its path was followed, and its product may lie lower at another. A table of the fastest reaction's rates takes each method's own fastest at each temperature. A star marks what is bound to the surface, and ·H a molecule or ligand that has taken up a hydrogen.", "rates": {"about": "Rates are by transition-state theory, from each named method's energies on r²SCAN+rVV10's structures, with a value for each temperature. The spread is the range of the methods' logarithms. rev-vdW-DF2 and optB88-vdW are close kin, so their agreement shows little. Gases are ideal, with their translation, rigid rotation, symmetry number and spin. Calculated vibrations are r²SCAN+rVV10's harmonic ones, of the whole molecule and of the surface's light atoms that it engages. A small imaginary one counts as real, and any under 50 cm⁻¹ is raised to that. Every site is taken to cover 0.2 nm², to match the calculated one, to ignore its neighbours and to trap each molecule that strikes it while it's empty. Desorption follows from that by detailed balance. “At once” marks a constant over kT/h, about 10¹³ s⁻¹, where this theory fails and no spread is given. A reaction's rate is how fast an unreacted site is converted for good, if that were its only reaction. A product can fall back until its by-product leaves, or until a further step uses it up, which is assumed to take a second. Only the time that a site spends unreacted is counted, so a rate can exceed that step's. The rate includes the wait for a molecule, so it can't exceed the collisions, and methods that all reach that limit may still differ on the barrier. Tunnelling, other conformers and a weakly bound molecule's free gliding are left out, so the spread isn't the whole error. These are single steps on an ideal face, and not rates of growth.", "celsius": [150, 250, 350], "pressures_Pa": {"precursor": 10}}, "surfaces": {"Mo(110)": {"is": "bare Mo(110)", "work_function_eV": {"r²SCAN+rVV10": 4.74}}, "SiO₂": {"is": "amorphous SiO₂ with 4.1 OH per nm²", "note": "This is one patch of 1.5 nm² of one glass, whose sites differ from each other and from other patches'. It has strained small rings, and hollows about 5 Å deep.", "its_form_here": "These are the values of another form of the surface, 0.02 eV below the prepared one in r²SCAN+rVV10, to which it relaxed once a molecule was taken off.", "slab's_band_edges_from_the_vacuum_eV": {"r²SCAN+rVV10": {"highest_filled": -7.92, "lowest_empty": -1.73}, "HSE06-D3(BJ)": {"highest_filled": -8.87, "lowest_empty": -1.55}}}}, "precursor_on_the_clean_surfaces": {"Mo(110)": {"cell": "1.12 nm², 64 atoms before the gas, 3×3 k-points and 540 eV", "whole_molecule": {"held_by": "9 bonds between its C and the face's Mo, 5 bonds between its N and the face's Mo and 4 bonds between its O and the face's Mo", "shortest_distances_Å": {"its C to the face's Mo": 2.13, "its N to the face's Mo": 2.18, "its O to the face's Mo": 2.17}, "its_most_stretched_bond": "O–C, by 18%", "bader_charge_of_the_bound_molecule_e": -3.7, "binding_energy_eV": {"r²SCAN+rVV10": -5.17, "rev-vdW-DF2": -4.67, "optB88-vdW": -4.41, "spread": "0.76 eV (15%)"}, "vibrations": "calculated", "desorption": {"log10_prefactor_per_second_at_250_C": 24.3, "log10_rate_constant_per_second": {"r²SCAN+rVV10": [-38.8, -26.7, -18.6], "rev-vdW-DF2": [-32.8, -21.9, -14.5], "optB88-vdW": [-29.8, -19.4, -12.4], "spread": [9.0, 7.3, 6.2]}}}, "fastest_reaction_by_r²SCAN+rVV10_at_250_C": {"equation": "Si(NCO)₄ → Si(NCO)₃* + NCO*", "doubts": ["Some of these results are doubtful; see the notes after them."], "sort": "scission of its Si–NCO bond", "lengths_at_its_top_Å": {"Si–N, parting": 2.68}, "bader_charge_of_the_gas's_atoms_at_its_end_e": -4.13, "barrier_eV": {"r²SCAN+rVV10": 0.97, "rev-vdW-DF2": 0.92, "optB88-vdW": 0.98, "spread": "0.06 eV (6%)"}, "top_eV": {"r²SCAN+rVV10": -4.2, "rev-vdW-DF2": -3.75, "optB88-vdW": -3.44, "spread": "0.76 eV (18%)"}, "reaction_energy_eV": {"r²SCAN+rVV10": -5.06, "rev-vdW-DF2": -4.56, "optB88-vdW": -4.23, "spread": "0.83 eV (16%)"}, "vibrations": "calculated", "log10_prefactor_per_second_at_250_C": 13.6, "notes_on_the_results": {"doubts": ["By r²SCAN+rVV10 at 250 °C its product mostly falls back, so its rate rests on the assumed further step, and would be higher if that is quicker, as when its parts move apart on the metal or one of them desorbs."]}}, "log10_rate_of_the_fastest_reaction_per_site_per_second": {"r²SCAN+rVV10": [-0.4, -0.2, -0.1], "rev-vdW-DF2": [-0.4, -0.2, -0.1], "optB88-vdW": [-1.4, -1.0, -0.8], "spread": [1.0, 0.8, 0.7]}}, "SiO₂": {"cell": "1.45 nm², 101 atoms before the gas, 1×1 k-points and 540 eV", "whole_molecule": {"held_by": "2 hydrogen bonds between its O and the face's H", "shortest_distances_Å": {"its O to the face's H": 1.94}, "bader_charge_of_the_bound_molecule_e": 0.0, "binding_energy_eV": {"r²SCAN+rVV10": -1.14, "rev-vdW-DF2": -0.95, "optB88-vdW": -1.31, "HSE06-D3(BJ)": -1.2, "ωB97M-V": -1.2, "spread": "0.36 eV (32%)"}, "vibrations": "calculated", "desorption": {"log10_prefactor_per_second_at_250_C": 19.9, "log10_rate_constant_per_second": {"r²SCAN+rVV10": [7.5, 9.9, 11.5], "rev-vdW-DF2": [9.8, 11.8, 13.1], "optB88-vdW": [5.5, 8.2, 10.1], "HSE06-D3(BJ)": [6.9, 9.4, 11.0], "ωB97M-V": [6.9, 9.4, 11.0], "spread": [4.3, 3.6, 3.0]}}}, "fastest_reaction_by_r²SCAN+rVV10_at_250_C": {"equation": "O–H* + Si(NCO)₄ → O–Si(NCO)₃* + HNCO", "sort": "exchange of its NCO with the face's O–H", "lengths_at_its_top_Å": {"O–H, parting": 1.14, "Si–N, parting": 1.82, "H–N, forming": 1.34, "Si–O, forming": 1.8}, "barrier_eV": {"r²SCAN+rVV10": 1.37, "rev-vdW-DF2": 1.27, "optB88-vdW": 1.5, "HSE06-D3(BJ)": 1.44, "ωB97M-V": 1.57, "spread": "0.30 eV (22%)"}, "top_eV": {"r²SCAN+rVV10": 0.23, "rev-vdW-DF2": 0.32, "optB88-vdW": 0.18, "HSE06-D3(BJ)": 0.24, "ωB97M-V": 0.37, "spread": "0.19 eV (83%)"}, "reaction_energy_with_the_by_product_in_the_gas_eV": {"r²SCAN+rVV10": -0.47, "rev-vdW-DF2": -0.39, "optB88-vdW": -0.56, "HSE06-D3(BJ)": -0.48, "ωB97M-V": -0.51, "spread": "0.17 eV (36%)"}, "desorption_barrier_of_the_by_product_eV": {"r²SCAN+rVV10": 0.59, "rev-vdW-DF2": 0.52, "optB88-vdW": 0.6, "HSE06-D3(BJ)": 0.58, "ωB97M-V": 0.55, "spread": "0.08 eV (14%)"}, "vibrations": "calculated", "log10_prefactor_per_second_at_250_C": 12.1}, "log10_rate_of_the_fastest_reaction_per_site_per_second": {"r²SCAN+rVV10": [-5.6, -5.3, -5.0], "rev-vdW-DF2": [-6.7, -6.2, -5.8], "optB88-vdW": [-5.1, -4.8, -4.7], "HSE06-D3(BJ)": [-5.8, -5.4, -5.1], "ωB97M-V": [-7.3, -6.7, -6.2], "spread": [2.2, 1.9, 1.5]}}}, "comparison": {"about": "These are calculated steps on ideal slabs, and no forecast of whether or where a film grows, even where the methods agree. A rule that we built on such steps called 22 of 50 published cases of selective deposition rightly (44%), where always saying “no selectivity” gets 25. What follows comes from the same states as the rates above. The precursor's uptake is how often an empty site gains it for at least a second. Where the bound molecule stays that long, every collision is assumed to count, less any that a calculated saddle before that state turns back. Otherwise it's the collisions times the chance of its likeliest reaction that leaves its central atom there. It has a range where a product can fall back or carry that atom off, or where the whole molecule, if it ignored its neighbours, would fill most sites but leaves within a second, as the further step that uses that state up takes a second or no time. Where r²SCAN+rVV10 has a by-product leave within that second, its calculated exit is the further step, and gives no range.", "log10_of_the_precursor's_uptake_on_Mo(110)_over_that_on_SiO₂": {"r²SCAN+rVV10": [9.9, 9.5, 9.2], "rev-vdW-DF2": [11.0, 10.4, 10.0], "optB88-vdW": [9.3, 9.1, 8.8], "spread": [1.7, 1.3, 1.2]}, "at_250_C": "By r²SCAN+rVV10, on Mo(110) the precursor binds by 5.2 eV and stays, and is assumed to be taken up at every collision, which is an upper limit, as any barrier on its way in is left out. On SiO₂ the precursor is taken up by reacting (O–H* + Si(NCO)₄ → O–Si(NCO)₃* + HNCO), at about 10^-5 s⁻¹. Its calculated uptake is at least tenfold faster on Mo(110) by all 3 methods."}, "run_times": {"about": "Measured hours of all the calculations that this pair draws on, most of which other records share. A card is a GPU.", "programs": ["dft", "dft", "PET-MAD-S 1.6.0", "simple-dftd3 1.7"], "r²SCAN+rVV10": {"core_hours": 328.7}, "rev-vdW-DF2": {"core_hours": 15.18}, "optB88-vdW": {"core_hours": 26.14}, "HSE06-D3(BJ)": {"core_hours": 8.38}, "ωB97M-V": {"core_hours": 37.35, "card_hours": 0.01}, "searches, and other runs": {"core_hours": 53.66, "card_hours": 0.04}}}